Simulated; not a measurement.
{"formula": "Sn(IO3)4", "space_group": "P-1", "property": "point defect", "of": {"defect": "Hf on Sn's site"}, "method": {"name": "r²SCAN+rVV10 supercell at one k-point, searched from several starting structures in PBEsol, corrected for its size, and set against HSE06's band edges", "program": "VASP 6.6.1, with our DFT code for the band edges and the permittivity, and pydefect 0.10.1 for the correction", "known_error": "Twenty-nine levels of Ti to Cu, nearly all in tetrahedral semiconductors, were 0.2 eV from measured ones on average, but both in gaps of over 3.5 eV were 0.8 too high; formation energies were 0.5 eV off for Schottky and Frenkel pairs, nearly all in halides, and a like calculation of neutral oxygen vacancies was 0.8 eV off; those tests had no 4d or 5d guest."}, "notes": ["Charges from +4 to −2 were calculated, in a supercell of 68 atoms whose images lie 10.3 Å apart. There, at one mean-value k-point, away from Γ, VASP relaxed 23 defect structures with PBEsol, and then, with r²SCAN+rVV10, the best at each charge that the defect held. A relaxation stops, often at its first step in the second functional, once it is predicted to gain under 4 meV more in the first or 8 meV in the second, and that gain is counted. One that runs out of steps may have up to 50 meV left. The size correction (after Kumagai and Oba) uses a static permittivity of 8.3 to 13.5 by axis.", "Where Hf has a partly filled d or f shell, its levels are less sure, since r²SCAN misplaces such a shell.", "Each charge's spin was chosen at a k-point that splits degenerate levels, and in PBEsol unless another came close there, so a higher one may be the true one. An electron that might trap itself beside it wasn't sought. Only the nearest neighbours are listed, so longer bonds may be left out.", "Spin–orbit coupling is left out, though it is strong in the 5d shell of Hf, so any level or spin that involves that shell is less sure.", "The remaining notes are on the crystal's structure and ground state.", "The gap in r²SCAN+rVV10 is typically 20 to 30% too narrow, by our tests."], "caution": "Some of these results are doubtful; see the notes after them.", "values": {"stable_charges": null, "transition_levels": null}, "structure": {"cell": {"a": 5.054, "b": 6.196, "c": 8.338, "alpha": 88.43, "beta": 88.81, "gamma": 89.26}, "sites": [["Sn", "1a", 0, 0, 0], ["I", "2i", 0.0142, 0.2946, 0.6544], ["I", "2i", 0.4969, 0.2293, 0.2598], ["O", "2i", 0.1435, 0.2515, 0.8605], ["O", "2i", 0.1585, 0.563, 0.6209], ["O", "2i", 0.2143, 0.0563, 0.2], ["O", "2i", 0.2672, 0.1377, 0.5533], ["O", "2i", 0.3057, 0.7996, 0.9261], ["O", "2i", 0.3479, 0.4818, 0.2094]], "relaxed_in": "r²SCAN+rVV10", "starting_structure": "a measured one from the Crystallography Open Database"}, "ground_state": {"method": "r²SCAN+rVV10", "program": "our DFT code", "energy_above_hull_meV_per_atom": 4, "magnetic_order": "none"}, "notes_on_the_results": {"notes": ["The band edges are HSE06's, by our DFT code, 4.2 eV apart. Aligned by the mean electrostatic potential, HSE06's valence-band top lies 0.60 eV below r²SCAN+rVV10's, and its conduction-band bottom 0.29 eV above r²SCAN+rVV10's, whose gap is 3.32 eV with the supercell's settings. These values leave out spin–orbit coupling, which narrows the ground state's gap by 0.04 eV. Unless it is said below, a deep level stays put while those edges move, so its depth changes by that edge's shift.", "The defect's levels aren't settled, since at a charge of +4 the whole cell rearranged. Started from the same rearrangement, the perfect supercell gains nothing that matters in PBEsol, so the rearrangement is the defect's own, and reaches too far for this cell.", "The study goes on without counting those runs of the defect, so none of the numbers below is settled. That leaves no calculated state at a charge of +4, though one there may be stable. It may lie far lower, so any formation energy below may be far too high, and any charge beyond those that were calculated is a guess. As the Fermi level rises through the gap, the defect's charge goes from +1 to 0, then −2. (+1/0) lies 0.53 eV above the valence-band top and 3.68 eV below the conduction-band bottom: its hole traps itself on a single O (one with 2 I neighbours). That comes from the closed shell's own orbital, counted from the band edge, which avoids the self-interaction that spreads such a carrier. This level moves with that edge, so HSE06's shift is no part of its depth. This study doesn't try the perfect crystal, which may trap a hole as deeply by itself. (0/−2) isn't settled: at a charge of −1, its hole might trap itself in so polar a crystal, and no distortion that would trap it was calculated. Whatever that state's energy, the charges 0 and −2 cross 4.08 eV above the valence-band top and 0.13 eV below the conduction-band bottom. The charge of 0 may not be stable at all, since the state at a charge of −1 may lie lower.", "At a charge of 0, it has 6 O at 2.06 Å, where Sn had 6 O at 2.05 Å. At a charge of −2, it has 6 O at 2.05 Å, where Sn had 6 O at 2.05 Å. At a charge of +1 the defect has the trapped hole. 73% of its orbital is on one O, with 19% in all on two more O nearby. The first O's 2 bonds to I, of 1.77 to 2.53 Å, lengthen by between 0.08 and 0.21 Å. Another bond of 2.43 Å, between one I and one O, shortens by 0.20 Å.", "Formation energy, not settled: 0.21 eV with the Fermi level in mid-gap (−0.31 eV at the valence-band top and −0.04 eV at the conduction-band bottom), with chemical potentials, counted from the elements at 0 K, of −12.27 eV for Hf and −5.86 eV for Sn, in equilibrium with solid I₂O₅ from the Materials Project, solid SnO₂ from the Materials Project and solid Hf(IO₃)₄ (structure by analogy). By these energies the crystal can't form from I₂ and O₂ at 1000 K and 1 bar (−1.06 eV for I and −1.10 eV for O), so, of the growths that its competing phases allow, the one that needs the least of those gases is taken, whether or not it is the best. Where the energy is below zero, the defect would form until it had moved the Fermi level. These energies put the crystal 4 meV per atom above its competing phases of other formulas, which is within the functional's error, so it is taken as level with them, which narrows the chemical potentials' range or fixes them.", "At a charge of +1 the defect can capture an electron from the conduction-band bottom, which frees 3.68 eV. Its luminescence isn't settled, since its levels aren't, so these numbers are only for information. The atoms then move, by 4.4 amu^½ Å in mass-weighted distance, and give 1.21 eV to phonons, so the emission peaks at 2.47 eV. Of that relaxation, 0.26 eV is the correction for the cell's size, mostly for the ions' polarisation beyond it. The motion and its forces are only those within the cell. By the forces that set off that motion, the phonons' mean energy is 54 meV, and so the Huang–Rhys factor is 22. That makes the band 0.60 eV wide at half its height in the cold, and 0.68 eV at 300 K. The two states' parabolas cross 1.3 eV up, which is the classical barrier to capture without light. Any error in HSE06's gap passes into these energies.", "These further numbers aren't settled. A state at a charge of +4 isn't counted, since the whole cell rearranged. If it is counted, then by r²SCAN+rVV10's own states, at +4, +3, +2, 0 and −2, without the trapped one, (+4/0) lies 0.46 eV above the valence-band top. With a calculated band mass of 2 free-electron masses, a hydrogen-like model would bind the hole at a charge of −1 by roughly 1 eV, though it doesn't hold for so tight an orbit."]}, "run_times": {"this_property": ["Our DFT code, r²SCAN single point (17 atoms, 36 k-points): 15 s on 4 vCPUs (AMD EPYC).", "Our DFT code, r²SCAN single point (17 atoms, 144 k-points): 12 s on 16 vCPUs (AMD EPYC).", "Our DFT code, r²SCAN single point with band energies, 3 runs (17 atoms, 36 k-points): from 8 s (bands at 30 k-points) to 17 s (bands at 131 k-points) on 16 vCPUs (AMD EPYC), summing to 35 s.", "Our DFT code, HSE06 single point with band energies (17 atoms, 24 k-points, bands at 5 k-points): 77 s on 16 vCPUs (AMD EPYC).", "Our DFT code, r²SCAN single point with band energies (17 atoms, 72 k-points, bands at 4 k-points): 8 s on 16 vCPUs (AMD EPYC).", "Our DFT code, r²SCAN DFPT Γ-point phonons, permittivity and Born charges with their ground state (17 atoms, 36 k-points, further k-points of its own for the field's response): 36 s on 16 vCPUs (AMD EPYC).", "pydefect, finite-size charge corrections, 28 runs: 2 to 4 s each on 4 vCPUs, summing to 63 s.", "Its runs, timed or not, include those on the perfect crystal, and any on an element, but not those behind its hull of competing phases."]}}